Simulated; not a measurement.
{"formula": "Ca2InSbO6", "space_group": "P2_1/c", "property": "large polarons", "method": {"name": "r²SCAN, by Fröhlich's model and Feynman's solution of it, from the band masses, the Born charges and the vibrations at Γ", "program": "dft", "known_error": "In our tests on six simple semiconductors and halides, the electrons' coupling lay within 20% of the value that follows from measurements in five (listed by Devreese, arXiv:cond-mat/0004497) and was half of it in CuCl (whose measured phonon we took from memory), and holes, edges of d or f bands and compounds of Pb, Bi or Po weren't tested."}, "notes": ["Spin–orbit coupling is left out. Where an edge is made of the levels of In or Sb, other than s levels, it can change that carrier's mass severalfold, and the other values change with the mass.", "Masses are in electron masses, at the polar phonons' energy from each band edge, and α is the Fröhlich coupling. The model leaves out short-range forces, which can trap a carrier whatever its α.", "Here k is in the reciprocal vectors of the cell that is given.", "The remaining notes are on the crystal's structure and ground state.", "The gap in r²SCAN is typically 20 to 30% too narrow, by our tests."], "structure": {"cell": {"a": 5.521, "b": 5.712, "c": 9.638, "beta": 124.82}, "sites": [["Ca", "4e", 0.2336, 0.0548, 0.7485], ["In", "2a", 0, 0, 0], ["Sb", "2d", 0.5, 0, 0.5], ["O", "4e", 0.1559, 0.1899, 0.4479], ["O", "4e", 0.2557, 0.7121, 0.4407], ["O", "4e", 0.3677, 0.0422, 0.2613]], "relaxed_in": "r²SCAN", "starting_structure": "a calculated one from the Open Quantum Materials Database"}, "values": {"electron_frohlich_coupling": 1.9, "electron_polaron_binding_meV": 120, "electron_polaron_mass_m_e": 0.6, "hole_frohlich_coupling": 6.06, "hole_polaron_binding_meV": null, "hole_polaron_mass_m_e": null, "mean_longitudinal_polar_phonon_meV": 62}, "ground_state": {"method": "r²SCAN", "program": "dft", "energy_above_hull_meV_per_atom": 0, "magnetic_order": "none"}, "notes_on_the_results": {"notes": ["ε∞ is 3.90 and ε₀ is 15.9, and 1/ε∞ − 1/ε₀, as a mean over directions, is 0.193. The longitudinal polar modes that screen most lie between 32 and 90 meV.", "Electrons, at Γ: the conductivity mass is 0.42, and α uses ⟨√m⟩² = 0.42. Summed over the polar modes, α is 1.90, and with a mean phonon of 62 meV the length √(ħ/2mω) is 12.2 Å. The polaron is bound by 120 meV, and its mass is 0.60.", "Holes, at the zone-boundary point k = (0.5, 0.5, −0.5): the conductivity mass is 4.0, and α uses ⟨√m⟩² = 4.2, over 2 bands. Summed over the polar modes, α is 6.06, and with a mean phonon of 61 meV the length √(ħ/2mω) is 3.8 Å. The polaron is bound by 417 meV, and its mass is 31. The bands' mixing, which is left out, would make the polaron heavier. By direction and band, the masses run from about 2.7 to 8.5 or more, so one mass stands for them only roughly. The polaron's binding and mass count as no value, since so strongly coupled a carrier may well trap itself and hop, which a large polaron's model doesn't describe. Another valley at a point near k = (0.03, 0, 0.36), 0.10 eV further from the gap, is left out."]}, "run_times": {"this_property": ["r²SCAN DFPT Γ-point phonons, permittivity and Born charges with their ground state (20 atoms, 36 k-points, further k-points of its own for the field's response): 73 s on 16 vCPUs (Intel Xeon).", "r²SCAN single point with band energies, 2 runs (20 atoms, 36 k-points, bands at 105 k-points): 8 to 15 s each on 16 vCPUs.", "r²SCAN single point with band energies, 3 runs (20 atoms, 36 k-points, bands at 10 k-points): 14 to 22 s each on 4 vCPUs (Intel Xeon), summing to 55 s.", "Together these used 29 vCPU-minutes."]}}